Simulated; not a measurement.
{"formula": "Sc4Co2NiGa", "space_group": "R-3m", "property": "orbital make-up of the electronic states", "method": {"name": "r²SCAN, with Löwdin's projections of the states", "program": "our DFT code", "known_error": "In our tests on 61 crystals, our DFT code and VASP agreed within 0.05 eV on a centre and 1 point on a share nine times in ten, but another choice of orbitals often changes a share by 10 to 60% of itself, and typically moves a centre by 0.1 eV, or by 0.3 for an early metal's d and 0.7 for a metal's p."}, "notes": ["Our DFT code projects the states on free atoms' orbitals, made orthogonal by Löwdin's method, and our own script averages over energy, so counts and shares are approximate.", "A shell's centre is the mean energy of the middle 80% of its filled states, over all its element's atoms, and its marks are the means around their 10% and 90% points. Its count includes its share of the bonds, so a formally empty shell has one too.", "Energies are from the Fermi level, and states are counted down to −12 eV, or −17 for Sc 3d, Ga 4s and Ga 4p. A shell may have gaps between its marks, so its centre is a mean and needn't be a level. Weight in a distant band can pull a mark far out, and the centre too.", "Densities of states are of both spins, and are converged to about 5%, except beside narrow peaks and in dips. Those at the Fermi level are averaged over about 0.1 eV, so beside a steep edge they take in its tail.", "The rest of the states lies in shells that aren't named, such as most elements' outer s, or in no orbital, as between the atoms. Most metals' empty p shells aren't projected on, so their neighbours' counts and shares take in part of that weight.", "The d shell of Sc is wide enough to take in part of the neighbours' states, so its weight in the filled states and at the Fermi level can be too high.", "The remaining notes are on the crystal's structure and ground state.", "r²SCAN puts the magnetic metals Cr, Fe and Co too low in energy beside many of their compounds, so one that has been made can seem unstable, most of all where that element is among its competing phases.", "r²SCAN can give a metal moments that are too large, or that the real one lacks, and can choose the wrong order."], "structure": {"cell": {"a": 4.537, "c": 22.268}, "sites": [["Sc", "6c", 0, 0, 0.1215], ["Sc", "6c", 0, 0, 0.3723], ["Co", "6c", 0, 0, 0.2485], ["Ni", "3a", 0, 0, 0], ["Ga", "3b", 0, 0, 0.5]], "relaxed_in": "r²SCAN", "starting_structure": "a calculated one from the Alexandria database"}, "values": {"filled_shells": {"Sc 3d": {"electrons_per_atom": 1.9, "centre_eV": -1.85, "lower_mark_eV": -3.9, "upper_mark_eV": -0.4}, "Co 3d": {"electrons_per_atom": 7.8, "centre_eV": -2.05, "lower_mark_eV": -3.2, "upper_mark_eV": -1.1}, "Ni 3d": {"electrons_per_atom": 8.8, "centre_eV": -2.34, "lower_mark_eV": -3.1, "upper_mark_eV": -1.5}, "Ga 4s": {"electrons_per_atom": 1.2, "centre_eV": -6.63, "lower_mark_eV": -7.7, "upper_mark_eV": -3.6}, "Ga 4p": {"electrons_per_atom": 2.9, "centre_eV": -2.16, "lower_mark_eV": -4.3, "upper_mark_eV": -0.5}}, "states_at_the_fermi_level_per_eV_per_atom": 0.39, "mean_states_per_eV_per_atom_in_ranges_from_the_fermi_level": {"−1.5 to 0 eV": 0.99, "−0.3 to 0 eV": 0.39, "0 to 0.3 eV": 0.35, "0 to 1.5 eV": 0.67}, "shares_at_the_fermi_level_percent": {"Sc 3d": 54, "Co 3d": 13, "Ni 3d": 9, "Ga 4p": 3, "the rest": 20}, "states_at_the_fermi_level_per_eV_per_atom_of_its_element": {"Sc 3d": 0.43, "Co 3d": 0.21, "Ni 3d": 0.27, "Ga 4s": 0.013, "Ga 4p": 0.095}}, "ground_state": {"method": "r²SCAN", "program": "our DFT code", "energy_above_hull_meV_per_atom": 18, "magnetic_order": "ferromagnetic"}, "notes_on_the_results": {"notes": ["Within 1.5 eV of the Fermi level the density of states, per eV and atom and averaged over about 0.1 eV, is highest (2.43) at −1.35 eV. It stays above half of that from −1.58 to −1.12 eV, which reaches beyond those 1.5 eV. Within 1.5 eV of the Fermi level it is lowest (0.33) at +0.20 eV."]}, "run_times": {"this_property": ["Our DFT code, r²SCAN single point with density of states (8 atoms, 9×9×9 k-mesh, 17×17×17 k-mesh for the density of states, spin-polarised): 62 s on 16 vCPUs (AMD EPYC)."]}}